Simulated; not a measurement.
{"material": "LuRhIn", "space_group": "Pnma (62)", "method": "Plane-wave PAW DFT in our DFT code, on a perfect, fully ordered crystal, which may really be disordered, or stable only at another pressure or temperature. The main method, r²SCAN, relaxed it at 0 K within its space group, and searched its primitive cell for a lower electronic or magnetic state. Its Fermi surface is in r²SCAN, PBEsol, LAK (the meta-GGA of Lebeda, Aschebrock and Kümmel), HSE06 and r²SCAN with spin–orbit coupling, all from that structure and any moments, with no further search. Spin–orbit coupling is left out unless it's named. The interpolated bands were cut into sheets at a row of energies, for a thermal mean at 295 K, and Chambers's formula was summed over the electrons' semiclassical orbits on them, without magnetic breakdown. Except in any section on phonons, the scattering isn't calculated. Every state is assumed to have either the same mean free path λ or the same relaxation time, whose size then cancels from the weak-field Hall coefficient. In r²SCAN, PBEsol, LAK, HSE06 and r²SCAN with spin–orbit coupling the sheets are the program's coarser ones, since the run with the usual ones failed. The Hall tensors for assumed scattering in r²SCAN, PBEsol, LAK, HSE06 and r²SCAN with spin–orbit coupling, at 295 K, and any bands' parts of them, come instead from further runs, in which our own code summed the weak-field limit of Chambers's formula over the sheets' triangles, with no orbits. Those sheets were cut at the usual accuracy, though in r²SCAN, PBEsol, LAK, HSE06 and r²SCAN with spin–orbit coupling without the program's optional refinement.", "definitions": "The Hall tensor R is that of E = (R B) × J, and is negative for electrons. Its mean is a third of its trace. The Hall density is 1/|eR|, from that mean, and counts the carriers only for a single round pocket. ρλ is the resistivity times an equal path, and its mean is that of the mean conductivity. The Hall mobility is the size of the mean R over the mean resistivity, so in an anisotropic metal it mixes directions. It's left out where the anisotropy is extreme, or puts it above the mobility for every choice of axes. The ballistic conductance is per area of the named plane. x lies along a, y in the plane of a and b, and z at right angles to both.", "tests": "Our tests, as shares of a Hall tensor's largest component (or of 0.5e-10 m³/C, if that is more), for assumed scattering: in the main method, finer meshes and sheets moved about 4,000 metals' tensors at 0 K by a median 0.3%, about one in 100 by over 10%, and the worst by 56%. Our own sum over the triangles stands in for the orbits where the usual sheets failed, where ρλ differs over tenfold between directions, or where the tensors at 0 and 295 K lie very far apart. In PBEsol, VASP with BoltzTraP2 repeated 131 cells of up to 8 atoms within a median 2.5% for equal paths and 5% for equal times, though a tenth were over about 20% off, and the worst 73%. The finer settings moved the mean transverse magnetoresistance at 100 T nm by a median 0.3% of itself and up to 20%, where it's over 0.001%. HSE06's k-mesh is twice as coarse as the others', and neither it nor the phonons' meshes were tested.", "lab_check": "Our Hall coefficients missed their lab check, which was fixed beforehand for equal paths. In 15 nonmagnetic compounds at room temperature, two of them silicides and none an aluminide, the main method's differed from the measured ones by a median 59%, with one sign wrong, and 5 of 14 elements' signs were wrong too. For equal times the compounds' differed by 57%, with no sign wrong. With the phonons' own scattering they differed by 39%, with no sign wrong, in the 14 that gave a value. Most of the measurements are of films or were read off figures, and three doubtful ones were left out. Other studies of three of our worst misses, which we looked for only afterwards, differ from those used by up to tenfold and lie nearer to ours, so these figures may overstate our errors up to twofold.", "doubts": ["Some of these results are doubtful; see the notes after them."], "with_the_phonons'_scattering": "Its phonons weren't calculated, so its stability is unchecked too.", "Hall_coefficient_at_295_K_for_assumed_scattering_1e-10_m3_C": {"r²SCAN": {"equal_mean_free_paths": {"field along a": 4.27, "field along b": 2.4, "field along c": 2.45, "mean": 3.04}, "equal_relaxation_times": {"field along a": 3.82, "field along b": 5.01, "field along c": 3.5, "mean": 4.11}}, "PBEsol": {"equal_mean_free_paths": {"field along a": 4.2, "field along b": 2.56, "field along c": 2.4, "mean": 3.05}, "equal_relaxation_times": {"field along a": 3.66, "field along b": 4.98, "field along c": 3.39, "mean": 4.01}}, "LAK": {"equal_mean_free_paths": {"field along a": 4.25, "field along b": 2.63, "field along c": 2.52, "mean": 3.13}, "equal_relaxation_times": {"field along a": 4.07, "field along b": 5.93, "field along c": 3.45, "mean": 4.48}}, "HSE06": {"equal_mean_free_paths": {"field along a": 4.22, "field along b": 3.39, "field along c": 2.38, "mean": 3.33}, "equal_relaxation_times": {"field along a": 4.05, "field along b": 6.64, "field along c": 3.01, "mean": 4.57}}, "r²SCAN with spin–orbit coupling": {"equal_mean_free_paths": {"field along a": 4.38, "field along b": 2.78, "field along c": 2.51, "mean": 3.22}, "equal_relaxation_times": {"field along a": 4.09, "field along b": 5.59, "field along c": 3.46, "mean": 4.38}}}, "its_mean_for_equal_paths": {"sign": "All 5 methods with a value have it positive, though they share that assumption.", "range_across_methods_1e-10_m3_C": 0.29, "as_percent_of_their_mean_size": 9.2}, "from_that_mean": {"r²SCAN": {"sign": "as of holes", "Hall_density_1e22_per_cm3": 2.06, "Hall_density_per_atom": 0.417, "Hall_mobility_for_each_nm_of_path_cm2_V_s": 1.73}, "PBEsol": {"sign": "as of holes", "Hall_density_1e22_per_cm3": 2.05, "Hall_density_per_atom": 0.415, "Hall_mobility_for_each_nm_of_path_cm2_V_s": 1.74}, "LAK": {"sign": "as of holes", "Hall_density_1e22_per_cm3": 1.99, "Hall_density_per_atom": 0.404, "Hall_mobility_for_each_nm_of_path_cm2_V_s": 1.76}, "HSE06": {"sign": "as of holes", "Hall_density_1e22_per_cm3": 1.87, "Hall_density_per_atom": 0.379, "Hall_mobility_for_each_nm_of_path_cm2_V_s": 1.88}, "r²SCAN with spin–orbit coupling": {"sign": "as of holes", "Hall_density_1e22_per_cm3": 1.94, "Hall_density_per_atom": 0.393, "Hall_mobility_for_each_nm_of_path_cm2_V_s": 1.8}}, "by_band_in_r²SCAN_for_equal_paths": {"about": "The bands near the Fermi level, upwards in energy, but for those with next to no part. Two that a screw axis sticks together on a face of the zone count as one.", "bands": [{"percent_of_the_conductivity": 13.4, "part_of_the_mean_Hall_coefficient_1e-10_m3_C": 2.37}, {"percent_of_the_conductivity": 47.7, "part_of_the_mean_Hall_coefficient_1e-10_m3_C": 1.13}, {"percent_of_the_conductivity": 39.0, "part_of_the_mean_Hall_coefficient_1e-10_m3_C": -0.453}, {"percent_of_the_conductivity": 0.0, "part_of_the_mean_Hall_coefficient_1e-10_m3_C": -0.006}]}, "magnetoresistance": {"about": "The rise of the resistivity in a field, in % and to no finer than 0.001, for equal paths. It depends only on the field times the path. A mean is over fields and currents along x, y and z. These values have no lab check.", "transverse_mean": {"r²SCAN": {"100 T nm": 1.9, "1000 T nm": 47.0}, "PBEsol": {"100 T nm": 1.9, "1000 T nm": 47.0}, "LAK": {"100 T nm": 1.9, "1000 T nm": 46.0}, "HSE06": {"100 T nm": 1.9, "1000 T nm": 46.0}, "r²SCAN with spin–orbit coupling": {"100 T nm": 2.6, "1000 T nm": 63.0}}, "longitudinal_mean": {"r²SCAN": {"100 T nm": 1.1, "1000 T nm": 23.0}, "PBEsol": {"100 T nm": 1.1, "1000 T nm": 22.0}, "LAK": {"100 T nm": 1.1, "1000 T nm": 22.0}, "HSE06": {"100 T nm": 1.1, "1000 T nm": 21.0}, "r²SCAN with spin–orbit coupling": {"100 T nm": 1.0, "1000 T nm": 20.0}}, "in_r²SCAN_at_100_T_nm": {"field along x": {"current along x": 1.0, "current along y": 0.22, "current along z": 3.6}, "field along y": {"current along x": 0.75, "current along y": 0.15, "current along z": 1.6}, "field along z": {"current along x": 4.3, "current along y": 0.94, "current along z": 2.2}}}, "Fermi_surface": {"r²SCAN": {"rho_lambda_1e-16_ohm_m2": {"along a": 18.0, "along b": 11.2, "along c": 38.1, "mean": 17.6}, "mean_speed_1e5_m_s": 5.46, "ballistic_conductance_1e15_S_m2": {"(001)": 0.262, "(100)": 0.407, "(010)": 0.557, "(110)": 0.535, "(101)": 0.36, "(011)": 0.514, "(111)": 0.502}}, "PBEsol": {"rho_lambda_1e-16_ohm_m2": {"along a": 17.8, "along b": 11.3, "along c": 37.7, "mean": 17.5}, "mean_speed_1e5_m_s": 5.09, "ballistic_conductance_1e15_S_m2": {"(001)": 0.264, "(100)": 0.41, "(010)": 0.556, "(110)": 0.536, "(101)": 0.362, "(011)": 0.514, "(111)": 0.503}}, "LAK": {"rho_lambda_1e-16_ohm_m2": {"along a": 18.6, "along b": 11.1, "along c": 39.8, "mean": 17.8}, "mean_speed_1e5_m_s": 5.6, "ballistic_conductance_1e15_S_m2": {"(001)": 0.254, "(100)": 0.396, "(010)": 0.557, "(110)": 0.533, "(101)": 0.351, "(011)": 0.515, "(111)": 0.501}}, "HSE06": {"rho_lambda_1e-16_ohm_m2": {"along a": 18.5, "along b": 11.1, "along c": 40.4, "mean": 17.7}, "mean_speed_1e5_m_s": 6.41, "ballistic_conductance_1e15_S_m2": {"(001)": 0.252, "(100)": 0.396, "(010)": 0.557, "(110)": 0.537, "(101)": 0.351, "(011)": 0.516, "(111)": 0.504}}, "r²SCAN with spin–orbit coupling": {"rho_lambda_1e-16_ohm_m2": {"along a": 18.5, "along b": 11.2, "along c": 41.2, "mean": 17.9}, "mean_speed_1e5_m_s": 5.31, "ballistic_conductance_1e15_S_m2": {"(001)": 0.247, "(100)": 0.396, "(010)": 0.556, "(110)": 0.532, "(101)": 0.349, "(011)": 0.512, "(111)": 0.498}}}, "at_0_K": {"Hall_coefficient_1e-10_m3_C": {"r²SCAN": {"equal_mean_free_paths": {"field along a": 4.29, "field along b": 2.47, "field along c": 2.44, "mean": 3.07}, "equal_relaxation_times": {"field along a": 3.73, "field along b": 5.06, "field along c": 3.51, "mean": 4.1}}}, "largest_change_of_a_component_with_finer_meshes_and_sheets_in_r²SCAN": {"equal_mean_free_paths": {"1e-10_m3_C": 0.009, "percent_of_the_largest_component": 0.2}, "equal_relaxation_times": {"1e-10_m3_C": 0.016, "percent_of_the_largest_component": 0.3}}}, "copper_calculated_likewise": {"Hall_coefficient_at_295_K_1e-10_m3_C": {"with_the_phonons'_scattering": {"r²SCAN": -0.399, "PBEsol": -0.389, "RPBE": -0.477}, "equal_mean_free_paths": {"r²SCAN": -0.357, "PBEsol": -0.358, "LAK": -0.35, "HSE06": -0.375}, "equal_relaxation_times": {"r²SCAN": -0.452, "PBEsol": -0.453, "LAK": -0.444, "HSE06": -0.472}}, "transverse_magnetoresistance_at_100_T_nm_percent": {"r²SCAN": 0.027, "PBEsol": 0.027, "LAK": 0.027, "HSE06": 0.028}}, "structure_in_r²SCAN": {"conventional_cell": {"lengths_A": [6.879, 4.1958, 8.4276], "angles_deg": [90.0, 90.0, 90.0]}, "primitive_vectors_A": [[6.879, 0.0, 0.0], [0.0, 4.1958, 0.0], [0.0, 0.0, 8.4276]], "fractional_sites": [["Lu", 0.0374, 0.25, 0.1747], ["Lu", 0.4626, 0.75, 0.6747], ["Lu", 0.9626, 0.75, 0.8253], ["Lu", 0.5374, 0.25, 0.3253], ["Rh", 0.2439, 0.25, 0.869], ["Rh", 0.2561, 0.75, 0.369], ["Rh", 0.7561, 0.75, 0.131], ["Rh", 0.7439, 0.25, 0.631], ["In", 0.1426, 0.25, 0.5598], ["In", 0.3574, 0.75, 0.0598], ["In", 0.8574, 0.75, 0.4402], ["In", 0.6426, 0.25, 0.9402]]}, "notes_on_the_results": {"doubts": ["In HSE06 the program warned of a possible lower state, with a gap or unpaired spins, though true metals can get that warning too. None was searched for.", "In r²SCAN its ρλ differs 3.4-fold between directions, so a polycrystal's Hall coefficient can lie far from this mean."]}, "run_times": ["r²SCAN relaxation of the crystal, with a search for lower electronic states, in our DFT code (12 atoms): 335 s on 32 vCPUs (Intel Xeon).", "r²SCAN Fermi sheets at 295 K, with their orbits in a magnetic field, in our DFT code, in which at least one calculation stopped for want of memory: 609 s on 16 vCPUs (Intel Xeon).", "r²SCAN Fermi sheets at 295 K, with their orbits in a magnetic field, in our DFT code (12 atoms): 121 s on 16 vCPUs (Intel Xeon).", "r²SCAN Fermi sheets at 0 K, with their orbits in a magnetic field, in our DFT code, 2 runs (12 atoms): 62 to 106 s each on 16 vCPUs (AMD EPYC, Intel Xeon).", "PBEsol Fermi sheets at 295 K, with their orbits in a magnetic field, in our DFT code, in which at least one calculation stopped for want of memory: 302 s on 16 vCPUs (Intel Xeon).", "PBEsol Fermi sheets at 295 K, with their orbits in a magnetic field, in our DFT code (12 atoms): 88 s on 16 vCPUs (AMD EPYC 9755).", "LAK Fermi sheets at 295 K, with their orbits in a magnetic field, in our DFT code, in which at least one calculation stopped for want of memory: 280 s on 16 vCPUs (AMD EPYC 9755).", "LAK Fermi sheets at 295 K, with their orbits in a magnetic field, in our DFT code (12 atoms): 128 s on 16 vCPUs (AMD EPYC 9755).", "HSE06 Fermi sheets at 295 K, with their orbits in a magnetic field, in our DFT code, in which at least one calculation stopped for want of memory: 815 s on 16 vCPUs (Intel Xeon).", "HSE06 Fermi sheets at 295 K, with their orbits in a magnetic field, in our DFT code (12 atoms): 237 s on 16 vCPUs (Intel Xeon).", "r²SCAN with spin–orbit coupling Fermi sheets at 295 K, with their orbits in a magnetic field, in our DFT code, in which at least one calculation stopped for want of memory: 563 s on 16 vCPUs (Intel Xeon).", "r²SCAN with spin–orbit coupling Fermi sheets at 295 K, with their orbits in a magnetic field, in our DFT code (12 atoms): 114 s on 16 vCPUs (AMD EPYC).", "r²SCAN Fermi sheets at 295 K, for the sum over their triangles, in our DFT code (12 atoms): 86 s on 16 vCPUs (Intel Xeon).", "PBEsol Fermi sheets at 295 K, for the sum over their triangles, in our DFT code (12 atoms): 75 s on 16 vCPUs (AMD EPYC).", "LAK Fermi sheets at 295 K, for the sum over their triangles, in our DFT code (12 atoms): 166 s on 16 vCPUs (Intel Xeon).", "HSE06 Fermi sheets at 295 K, for the sum over their triangles, in our DFT code (12 atoms): 235 s on 16 vCPUs (Intel Xeon).", "r²SCAN with spin–orbit coupling Fermi sheets at 295 K, for the sum over their triangles, in our DFT code (12 atoms): 215 s on 16 vCPUs (AMD EPYC)."]}